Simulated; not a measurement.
{"film": "amorphous In–Ga–Zn oxide (In:Ga:Zn = 1:1:2)", "defect": "an oxygen vacancy", "method": "Plane-wave PAW DFT in VASP 6.6.1, with the potentials In_d, Ga_d_GW, Zn, O and H, at 450 eV, in a periodic amorphous cell of about 72 metal atoms, made self-consistent at the one k-point (¼, ¼, ¼). Each run begins with a rough one in PBEsol, which in a charged cell gives a BRMIX warning, as it starts from neutral atoms. Every run is a single point at a structure that r²SCAN relaxed in our DFT code, in a cell that a learned potential had quenched. A defect's structure is a minimum from a search about one site. It needn't be the lowest there, nor its charge the stable one. The cell has one defect for about 100 O, and a uniform background cancels any charge. Its O are matched to the perfect film's by the least movement, which also names any vacant site, and a distance from the defect is from the nearest of that site and its H. The O K edge is the absorption of X-rays by one O's 1s electron, in the dipole approximation, as the mean of three polarisations. The cell is made self-consistent, without spin, with a whole 1s electron or half of one taken from that O and from the cell, in the meta-GGA r²SCAN or LAK. With that density held, the empty levels are found at four special k-points. A line's energy is its level, plus the cost in total energy of the whole hole in the same functional, plus one constant for each method, which puts crystalline ZnO's highest peak at 537.6 eV, the median of seven published spectra, which span 1.1 eV. Lines are Gaussians, 1 eV wide at half height, and there are no vibrations or excitations of a second electron. Everything is for 528 to 548 eV. The edge is where the cross-section first reaches 0.25 Mb, the mean energy is weighted by it, and a peak is a maximum that stands out by 3% of the highest. An initial-state shift is the depth of r²SCAN's 1s level with no hole, less the mean in the perfect cell. For that, the levels of the half of the atoms that lie furthest from the defect are aligned with the perfect cell's. The O is the hydroxyl's, or at a vacancy the one within 4 Å whose level the vacancy changes most, up or down. It's compared with the O at the same site of the perfect film. A film's spectrum would be the mean over all its O. The initial-state shifts aren't corrected for the charged defect's periodic images or background. In, Ga and Zn count as bonded to O within 2.65, 2.35 and 2.5 Å, and to H within 2.45, 2.2 and 2.25, and H to O within 1.3.", "film's_making": "The film is modelled by 8 cubic, periodic and stoichiometric cells of 162 atoms, with no surface and no hydrogen of their own. A learned potential cooled each from a melt, at 30 K/ps from 1,900 to 700 K, at no pressure. Most compositions were cooled more slowly, but those like this one then tend to crystallise. r²SCAN relaxed the cells to zero pressure, though a cube keeps a shear stress of about 1 GPa, and aged them: it put a vacancy (neutral, and +2) or a proton at each O, or a hydride beside each metal atom, relaxed, undid that and relaxed again, and kept any form that was over 0.04 eV lower with no O–O or metal–metal bond. A wider search can still find lower ones. A sputtered or ALD film isn't made so, and its structure may differ.", "known_errors": "At three sites in r²SCAN with a whole hole, a 3×3×3 mesh in place of the four k-points changed the cross-section by 1% on average, and moved the edge and peaks by at most 0.1 eV, though a faint peak can come or go. No larger cell was tried, and no second code has repeated a spectrum.", "lab_check": "Six measured peaks of crystalline β-Ga₂O₃, In₂O₃ and Mg(OH)₂ were compared with our nearest ones. On the scale that we had fixed beforehand, from the highest peaks of ZnO and MgO, r²SCAN's with a whole hole were 1.0 eV off on average, or 30% of the peaks' spacing, which misses our bar of 15%. That matched different peaks of MgO, so after seeing the spectra we set the scale here on ZnO alone. On it the miss is 0.5 eV (15%) with a whole hole in either functional, which is no fresh test. Half a hole does as well on the oxides, but gives no separate first peak in the hydroxide. The heights weren't checked, and we found no measured spectrum of a film like these or of a defect.", "series": "O K edges: oxygen vacancies in amorphous In–Ga–Zn oxide (In:Ga:Zn = 1:1:2)", "cell": {"name": "cell 3, site 87", "atoms_with_no_defect": "In18 Ga18 Zn36 O90", "side_Å": 12.61, "film's_density_g/cm³": 5.67}, "charge": "+2", "metals_about_the_vacant_site_in_the_perfect_film": "Ga2Zn", "atoms_within_4_Å_of_the_defect_or_described_below,_by_their_numbers_in_this_cell,_xyz_in_Å": "the vacant site: 0.00 0.00 0.00; Ga 34: -0.40 -1.83 -0.92; O 112: 1.03 -0.93 -1.73; O 86: -1.70 -1.49 0.53; Zn 47: -1.65 0.06 1.70; O 129: 0.55 3.01 -0.06; Zn 49: -0.47 2.63 1.53; O 156: -2.28 1.81 1.13; Ga 32: 1.70 2.33 -1.30; O 109: 2.90 1.42 -0.22; O 101: -0.21 1.34 3.02; O 94: 0.44 -3.28 -0.26; O 82: -1.79 -2.01 -2.06; O 151: 0.85 1.79 -2.78; O 139: 2.98 -1.57 0.66; Zn 36: 2.85 -1.52 -1.23; Ga 28: 1.07 0.05 -3.29; Zn 64: 3.25 0.15 1.50; Zn 67: -3.11 2.02 -0.65; In 3: 1.77 -3.10 1.34; O 141: -1.89 2.87 -1.82; In 12: -3.53 -1.58 -0.89", "O": "atom 86", "is": "the most changed O within 4 Å", "neighbours_(and_how_many_O_each_metal_has)": "Zn at 1.94 Å (4 O), Ga at 1.98 Å (4 O), In at 2.24 Å (5 O), In at 2.32 Å (6 O)", "from_the_defect_Å": 2.32, "in_the_perfect_film": "Zn at 1.99 Å (4 O), In at 2.07 Å (5 O), In at 2.13 Å (6 O), Ga at 2.25 Å (5 O)", "moved_from_there_Å": 0.35, "initial-state_shift_in_r²SCAN_eV": 1.01, "of_which_the_change_from_the_perfect_film_eV": 1.04, "absorption_in_the_perfect_film": {"cross-section_in_Mb_at_every_0.5_eV_from_528_eV": {"r²SCAN, whole hole": "0.00 0.00 0.00 0.00 0.01 0.03 0.09 0.17 0.33 0.61 0.93 1.08 1.01 0.84 0.65 0.52 0.51 0.56 0.56 0.59 0.69 0.75 0.74 0.78 0.82 0.70 0.53 0.44 0.42 0.42 0.42 0.40 0.35 0.33 0.31 0.30 0.29 0.29 0.34 0.39 0.42", "r²SCAN, half a hole": "0.00 0.00 0.00 0.00 0.02 0.06 0.11 0.20 0.35 0.59 0.93 1.20 1.16 0.91 0.66 0.59 0.63 0.62 0.63 0.71 0.78 0.81 0.86 1.00 1.03 0.84 0.66 0.59 0.55 0.55 0.55 0.49 0.44 0.39 0.37 0.33 0.32 0.36 0.41 0.44 0.44", "LAK, whole hole": "0.00 0.00 0.00 0.00 0.01 0.04 0.10 0.18 0.36 0.65 0.96 1.07 0.97 0.79 0.61 0.49 0.49 0.53 0.54 0.58 0.66 0.71 0.68 0.71 0.77 0.68 0.52 0.44 0.42 0.40 0.40 0.39 0.35 0.33 0.32 0.31 0.30 0.30 0.35 0.39 0.41"}, "peaks_in_eV_(and_Mb)": {"r²SCAN, whole hole": "533.5 (1.08), 539.9 (0.82)", "r²SCAN, half a hole": "533.7 (1.23), 539.8 (1.05)", "LAK, whole hole": "533.5 (1.07), 540.0 (0.77)"}, "edge_eV": {"r²SCAN, whole hole": 531.79, "r²SCAN, half a hole": 531.7, "LAK, whole hole": 531.74}, "mean_energy_eV": {"r²SCAN, whole hole": 538.51, "r²SCAN, half a hole": 538.68, "LAK, whole hole": 538.5}}, "absorption_with_the_defect": {"cross-section_in_Mb_at_every_0.5_eV_from_528_eV": {"r²SCAN, whole hole": "0.00 0.00 0.00 0.00 0.00 0.00 0.01 0.04 0.19 0.65 1.25 1.56 1.34 0.96 0.71 0.52 0.45 0.46 0.49 0.51 0.50 0.55 0.64 0.65 0.61 0.58 0.56 0.55 0.49 0.45 0.45 0.43 0.40 0.36 0.34 0.33 0.31 0.29 0.27 0.30 0.36", "r²SCAN, half a hole": "0.00 0.00 0.00 0.00 0.00 0.01 0.03 0.08 0.23 0.54 1.08 1.63 1.66 1.24 0.84 0.64 0.58 0.59 0.62 0.60 0.62 0.69 0.73 0.75 0.74 0.71 0.70 0.66 0.59 0.57 0.56 0.56 0.50 0.45 0.42 0.38 0.34 0.30 0.32 0.37 0.39", "LAK, whole hole": "0.00 0.00 0.00 0.00 0.00 0.00 0.01 0.06 0.33 0.88 1.31 1.45 1.18 0.86 0.64 0.50 0.44 0.43 0.44 0.46 0.48 0.54 0.61 0.61 0.59 0.56 0.55 0.54 0.49 0.44 0.44 0.42 0.39 0.35 0.34 0.33 0.31 0.29 0.28 0.31 0.36"}, "peaks_in_eV_(and_Mb)": {"r²SCAN, whole hole": "533.5 (1.56), 539.3 (0.66)", "r²SCAN, half a hole": "533.7 (1.73), 539.7 (0.75)", "LAK, whole hole": "533.4 (1.45), 539.2 (0.62)"}, "edge_eV": {"r²SCAN, whole hole": 532.1, "r²SCAN, half a hole": 532.05, "LAK, whole hole": 531.9}, "mean_energy_eV": {"r²SCAN, whole hole": 538.32, "r²SCAN, half a hole": 538.48, "LAK, whole hole": 538.26}}, "change_from_the_perfect_film_eV": {"edge": {"r²SCAN, whole hole": 0.3, "r²SCAN, half a hole": 0.35, "LAK, whole hole": 0.16}, "mean energy": {"r²SCAN, whole hole": -0.19, "r²SCAN, half a hole": -0.21, "LAK, whole hole": -0.23}}, "run_times": ["r²SCAN ground state, with core levels and field gradients, in VASP, 2 runs (161 to 162 atoms): 491 to 666 s each on 16 vCPUs (AMD EPYC, Intel Xeon).", "r²SCAN single point with a core hole, and its absorption at that density, in VASP, 2 runs (161 to 162 atoms): 1,349 to 2,052 s each on 16 vCPUs (AMD EPYC, Intel Xeon).", "r²SCAN single point with half a core hole, and its absorption at that density, in VASP, 2 runs (161 to 162 atoms): 1,412 to 2,156 s each on 16 vCPUs (AMD EPYC, Intel Xeon).", "LAK single point with a core hole, and its absorption at that density, in VASP, 2 runs (161 to 162 atoms): 1,593 to 2,507 s each on 16 vCPUs (AMD EPYC).", "LAK ground state, with core levels and field gradients, in VASP, 2 runs (161 to 162 atoms): 961 to 1,077 s each on 16 vCPUs (AMD EPYC)."]}